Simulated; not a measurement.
{"formula": "NH4BeF3", "space_group": "P2_1/c", "property": "infrared spectrum", "method": {"name": "r²SCAN+rVV10, from the harmonic vibrations at Γ and the Born charges, with the response to a field in r²SCAN", "program": "dft", "known_error": "In our tests of r²SCAN on 200 measured infrared and Raman lines of 41 crystals, half of the frequencies were within 1.6% and nine in ten within 7%, soft ones worst, but no intensity was compared with a measurement."}, "notes": ["By symmetry, the optical modes are 27Ag + 27Bg, seen in Raman spectra alone; and 26Au + 25Bu, seen in infrared spectra alone.", "Only a few kinds of bond are examined in naming a mode's motion, so it may also stretch others.", "The lines are at their harmonic, transverse frequencies, and a negative one is imaginary. Stability away from Γ wasn't calculated. Intensities are areas, averaged over directions and for a mole of the formula as it's written. A relative one has the largest as 100, and is null where symmetry forbids the line. Brackets give the direction of the field that is absorbed. Only the main shares of the kinetic energy are given.", "Harmonic stretches of bonds to H lie several per cent above the real ones.", "The remaining notes are on the crystal's structure and ground state.", "The gap in r²SCAN+rVV10 is typically 20 to 30% too narrow, by our tests."], "caution": "Some of these results are doubtful; see the notes after them.", "values": {"infrared_active_lines": 51, "strongest_line_cm-1": 3244, "its_intensity_km_per_mol": 977, "total_intensity_km_per_mol": 5281, "highest_polar_longitudinal_frequency_cm-1": 3519, "lines": [{"frequency_cm-1": -10, "symmetry": "Bg", "relative_intensity": null, "raman_active": true, "kinetic_energy": "F 89%"}, {"frequency_cm-1": 40, "symmetry": "Ag", "relative_intensity": null, "raman_active": true, "kinetic_energy": "F 69%"}, {"frequency_cm-1": 42, "symmetry": "Bu (⊥ b)", "relative_intensity": 0, "raman_active": false, "kinetic_energy": "F 88%"}, {"frequency_cm-1": 43, "symmetry": "Bg", "relative_intensity": null, "raman_active": true, "kinetic_energy": "F 75%"}, {"frequency_cm-1": 43, "symmetry": "Au (∥ b)", "relative_intensity": 0, "raman_active": false, "kinetic_energy": "F 79%"}, {"frequency_cm-1": 55, "symmetry": "Ag", "relative_intensity": null, "raman_active": true, "kinetic_energy": "F 83%"}, {"frequency_cm-1": 94, "symmetry": "Au (∥ b)", "relative_intensity": 0, "raman_active": false, "kinetic_energy": "F 76%, N 16%"}, {"frequency_cm-1": 104, "symmetry": "Bg", "relative_intensity": null, "raman_active": true, "kinetic_energy": "F 64%, N 21%"}, {"frequency_cm-1": 115, "symmetry": "Ag", "relative_intensity": null, "raman_active": true, "kinetic_energy": "F 92%"}, {"frequency_cm-1": 124, "symmetry": "Au (∥ b)", "relative_intensity": 0, "raman_active": false, "kinetic_energy": "F 90%"}, {"frequency_cm-1": 124, "symmetry": "Ag", "relative_intensity": null, "raman_active": true, "kinetic_energy": "F 68%, N 22%"}, {"frequency_cm-1": 126, "symmetry": "Bu (⊥ b)", "relative_intensity": 0, "raman_active": false, "kinetic_energy": "F 48%, N 39%"}, {"frequency_cm-1": 139, "symmetry": "Bg", "relative_intensity": null, "raman_active": true, "kinetic_energy": "F 47%, N 40%"}, {"frequency_cm-1": 177, "symmetry": "Au (∥ b)", "relative_intensity": 0, "raman_active": false, "kinetic_energy": "N 66%, H 18%", "motion": "shifts NH₄ groups"}, {"frequency_cm-1": 185, "symmetry": "Bu (⊥ b)", "relative_intensity": 8, "raman_active": false, "kinetic_energy": "N 49%, F 35%", "motion": "shifts NH₄ groups"}, {"frequency_cm-1": 188, "symmetry": "Bg", "relative_intensity": null, "raman_active": true, "kinetic_energy": "F 81%"}, {"frequency_cm-1": 190, "symmetry": "Ag", "relative_intensity": null, "raman_active": true, "kinetic_energy": "N 63%, H 18%, F 17%", "motion": "shifts NH₄ groups"}, {"frequency_cm-1": 192, "symmetry": "Bu (⊥ b)", "relative_intensity": 2, "raman_active": false, "kinetic_energy": "F 81%"}, {"frequency_cm-1": 209, "symmetry": "Ag", "relative_intensity": null, "raman_active": true, "kinetic_energy": "N 47%, F 36%", "motion": "shifts NH₄ groups"}, {"frequency_cm-1": 212, "symmetry": "Bg", "relative_intensity": null, "raman_active": true, "kinetic_energy": "N 46%, F 40%", "motion": "shifts NH₄ groups"}, {"frequency_cm-1": 213, "symmetry": "Au (∥ b)", "relative_intensity": 4, "raman_active": false, "kinetic_energy": "N 42%, F 41%"}, {"frequency_cm-1": 217, "symmetry": "Bg", "relative_intensity": null, "raman_active": true, "kinetic_energy": "N 56%, F 26%, H 16%", "motion": "shifts NH₄ groups"}, {"frequency_cm-1": 236, "symmetry": "Ag", "relative_intensity": null, "raman_active": true, "kinetic_energy": "N 43%, F 40%", "motion": "shifts NH₄ groups"}, {"frequency_cm-1": 238, "symmetry": "Bu (⊥ b)", "relative_intensity": 13, "raman_active": false, "kinetic_energy": "N 50%, F 34%", "motion": "shifts NH₄ groups"}, {"frequency_cm-1": 254, "symmetry": "Au (∥ b)", "relative_intensity": 5, "raman_active": false, "kinetic_energy": "F 73%, N 17%"}, {"frequency_cm-1": 260, "symmetry": "Ag", "relative_intensity": null, "raman_active": true, "kinetic_energy": "F 91%"}, {"frequency_cm-1": 272, "symmetry": "Bu (⊥ b)", "relative_intensity": 0, "raman_active": false, "kinetic_energy": "F 47%, N 31%, H 21%"}, {"frequency_cm-1": 273, "symmetry": "Bg", "relative_intensity": null, "raman_active": true, "kinetic_energy": "F 46%, N 35%, H 18%"}, {"frequency_cm-1": 278, "symmetry": "Au (∥ b)", "relative_intensity": 1, "raman_active": false, "kinetic_energy": "F 64%, N 23%"}, {"frequency_cm-1": 287, "symmetry": "Bu (⊥ b)", "relative_intensity": 5, "raman_active": false, "kinetic_energy": "F 79%"}, {"frequency_cm-1": 298, "symmetry": "Ag", "relative_intensity": null, "raman_active": true, "kinetic_energy": "F 80%"}, {"frequency_cm-1": 300, "symmetry": "Bg", "relative_intensity": null, "raman_active": true, "kinetic_energy": "F 93%"}, {"frequency_cm-1": 306, "symmetry": "Au (∥ b)", "relative_intensity": 2, "raman_active": false, "kinetic_energy": "F 78%"}, {"frequency_cm-1": 328, "symmetry": "Au (∥ b)", "relative_intensity": 2, "raman_active": false, "kinetic_energy": "H 68%, F 21%", "motion": "turns NH₄ groups"}, {"frequency_cm-1": 329, "symmetry": "Ag", "relative_intensity": null, "raman_active": true, "kinetic_energy": "F 69%, N 17%"}, {"frequency_cm-1": 332, "symmetry": "Bu (⊥ b)", "relative_intensity": 0, "raman_active": false, "kinetic_energy": "H 86%", "motion": "turns NH₄ groups"}, {"frequency_cm-1": 334, "symmetry": "Bg", "relative_intensity": null, "raman_active": true, "kinetic_energy": "H 86%", "motion": "turns NH₄ groups"}, {"frequency_cm-1": 341, "symmetry": "Ag", "relative_intensity": null, "raman_active": true, "kinetic_energy": "H 87%", "motion": "turns NH₄ groups"}, {"frequency_cm-1": 344, "symmetry": "Au (∥ b)", "relative_intensity": 0, "raman_active": false, "kinetic_energy": "H 47%, F 39%"}, {"frequency_cm-1": 365, "symmetry": "Au (∥ b)", "relative_intensity": 0, "raman_active": false, "kinetic_energy": "H 72%, F 18%", "motion": "turns NH₄ groups"}, {"frequency_cm-1": 373, "symmetry": "Ag", "relative_intensity": null, "raman_active": true, "kinetic_energy": "H 85%", "motion": "turns NH₄ groups"}, {"frequency_cm-1": 376, "symmetry": "Bg", "relative_intensity": null, "raman_active": true, "kinetic_energy": "H 80%, F 18%", "motion": "turns NH₄ groups"}, {"frequency_cm-1": 383, "symmetry": "Bu (⊥ b)", "relative_intensity": 0, "raman_active": false, "kinetic_energy": "H 65%, F 32%", "motion": "turns NH₄ groups"}, {"frequency_cm-1": 400, "symmetry": "Bu (⊥ b)", "relative_intensity": 0, "raman_active": false, "kinetic_energy": "F 74%, H 19%"}, {"frequency_cm-1": 402, "symmetry": "Bg", "relative_intensity": null, "raman_active": true, "kinetic_energy": "F 85%"}, {"frequency_cm-1": 421, "symmetry": "Ag", "relative_intensity": null, "raman_active": true, "kinetic_energy": "F 58%, H 24%, Be 17%"}, {"frequency_cm-1": 429, "symmetry": "Bu (⊥ b)", "relative_intensity": 0, "raman_active": false, "kinetic_energy": "F 79%"}, {"frequency_cm-1": 434, "symmetry": "Au (∥ b)", "relative_intensity": 6, "raman_active": false, "kinetic_energy": "F 72%, Be 17%"}, {"frequency_cm-1": 438, "symmetry": "Bg", "relative_intensity": null, "raman_active": true, "kinetic_energy": "F 75%, H 17%"}, {"frequency_cm-1": 457, "symmetry": "Au (∥ b)", "relative_intensity": 0, "raman_active": false, "kinetic_energy": "H 85%", "motion": "turns NH₄ groups"}, {"frequency_cm-1": 460, "symmetry": "Bu (⊥ b)", "relative_intensity": 0, "raman_active": false, "kinetic_energy": "H 87%", "motion": "turns NH₄ groups"}, {"frequency_cm-1": 464, "symmetry": "Ag", "relative_intensity": null, "raman_active": true, "kinetic_energy": "F 67%, H 22%"}, {"frequency_cm-1": 467, "symmetry": "Bg", "relative_intensity": null, "raman_active": true, "kinetic_energy": "H 95%", "motion": "turns NH₄ groups"}, {"frequency_cm-1": 474, "symmetry": "Au (∥ b)", "relative_intensity": 0, "raman_active": false, "kinetic_energy": "F 77%"}, {"frequency_cm-1": 480, "symmetry": "Ag", "relative_intensity": null, "raman_active": true, "kinetic_energy": "H 62%, F 32%", "motion": "turns NH₄ groups"}, {"frequency_cm-1": 608, "symmetry": "Bu (⊥ b)", "relative_intensity": 0, "raman_active": false, "kinetic_energy": "F 98%"}, {"frequency_cm-1": 609, "symmetry": "Bg", "relative_intensity": null, "raman_active": true, "kinetic_energy": "F 98%"}, {"frequency_cm-1": 646, "symmetry": "Au (∥ b)", "relative_intensity": 37, "raman_active": false, "kinetic_energy": "Be 63%, F 36%", "motion": "stretches Be–F"}, {"frequency_cm-1": 647, "symmetry": "Ag", "relative_intensity": null, "raman_active": true, "kinetic_energy": "Be 63%, F 36%", "motion": "stretches Be–F"}, {"frequency_cm-1": 745, "symmetry": "Bg", "relative_intensity": null, "raman_active": true, "kinetic_energy": "Be 90%", "motion": "stretches Be–F"}, {"frequency_cm-1": 746, "symmetry": "Bu (⊥ b)", "relative_intensity": 0, "raman_active": false, "kinetic_energy": "Be 90%", "motion": "stretches Be–F"}, {"frequency_cm-1": 800, "symmetry": "Bu (⊥ b)", "relative_intensity": 46, "raman_active": false, "kinetic_energy": "Be 78%, F 21%", "motion": "stretches Be–F"}, {"frequency_cm-1": 844, "symmetry": "Ag", "relative_intensity": null, "raman_active": true, "kinetic_energy": "Be 79%, F 21%", "motion": "stretches Be–F"}, {"frequency_cm-1": 845, "symmetry": "Au (∥ b)", "relative_intensity": 3, "raman_active": false, "kinetic_energy": "Be 79%, F 20%", "motion": "stretches Be–F"}, {"frequency_cm-1": 873, "symmetry": "Bg", "relative_intensity": null, "raman_active": true, "kinetic_energy": "Be 79%, F 20%", "motion": "stretches Be–F"}, {"frequency_cm-1": 925, "symmetry": "Ag", "relative_intensity": null, "raman_active": true, "kinetic_energy": "Be 80%, F 20%", "motion": "stretches Be–F"}, {"frequency_cm-1": 926, "symmetry": "Au (∥ b)", "relative_intensity": 1, "raman_active": false, "kinetic_energy": "Be 80%, F 20%", "motion": "stretches Be–F"}, {"frequency_cm-1": 929, "symmetry": "Bu (⊥ b)", "relative_intensity": 49, "raman_active": false, "kinetic_energy": "Be 81%, F 19%", "motion": "stretches Be–F"}, {"frequency_cm-1": 950, "symmetry": "Bg", "relative_intensity": null, "raman_active": true, "kinetic_energy": "Be 80%, F 19%", "motion": "stretches Be–F"}, {"frequency_cm-1": 1455, "symmetry": "Bu (⊥ b)", "relative_intensity": 11, "raman_active": false, "kinetic_energy": "H 87%", "motion": "bends NH₄ groups"}, {"frequency_cm-1": 1463, "symmetry": "Au (∥ b)", "relative_intensity": 10, "raman_active": false, "kinetic_energy": "H 87%", "motion": "bends NH₄ groups"}, {"frequency_cm-1": 1469, "symmetry": "Bu (⊥ b)", "relative_intensity": 3, "raman_active": false, "kinetic_energy": "H 87%", "motion": "bends NH₄ groups"}, {"frequency_cm-1": 1469, "symmetry": "Bg", "relative_intensity": null, "raman_active": true, "kinetic_energy": "H 88%", "motion": "bends NH₄ groups"}, {"frequency_cm-1": 1469, "symmetry": "Ag", "relative_intensity": null, "raman_active": true, "kinetic_energy": "H 88%", "motion": "bends NH₄ groups"}, {"frequency_cm-1": 1477, "symmetry": "Au (∥ b)", "relative_intensity": 4, "raman_active": false, "kinetic_energy": "H 88%", "motion": "bends NH₄ groups"}, {"frequency_cm-1": 1480, "symmetry": "Bg", "relative_intensity": null, "raman_active": true, "kinetic_energy": "H 87%", "motion": "bends NH₄ groups"}, {"frequency_cm-1": 1481, "symmetry": "Ag", "relative_intensity": null, "raman_active": true, "kinetic_energy": "H 88%", "motion": "bends NH₄ groups"}, {"frequency_cm-1": 1510, "symmetry": "Bu (⊥ b)", "relative_intensity": 16, "raman_active": false, "kinetic_energy": "H 87%", "motion": "bends NH₄ groups"}, {"frequency_cm-1": 1510, "symmetry": "Au (∥ b)", "relative_intensity": 0, "raman_active": false, "kinetic_energy": "H 87%", "motion": "bends NH₄ groups"}, {"frequency_cm-1": 1522, "symmetry": "Bg", "relative_intensity": null, "raman_active": true, "kinetic_energy": "H 88%", "motion": "bends NH₄ groups"}, {"frequency_cm-1": 1525, "symmetry": "Ag", "relative_intensity": null, "raman_active": true, "kinetic_energy": "H 88%", "motion": "bends NH₄ groups"}, {"frequency_cm-1": 1728, "symmetry": "Au (∥ b)", "relative_intensity": 0, "raman_active": false, "kinetic_energy": "H 100%", "motion": "bends NH₄ groups"}, {"frequency_cm-1": 1736, "symmetry": "Ag", "relative_intensity": null, "raman_active": true, "kinetic_energy": "H 100%", "motion": "bends NH₄ groups"}, {"frequency_cm-1": 1739, "symmetry": "Bu (⊥ b)", "relative_intensity": 0, "raman_active": false, "kinetic_energy": "H 100%", "motion": "bends NH₄ groups"}, {"frequency_cm-1": 1740, "symmetry": "Bg", "relative_intensity": null, "raman_active": true, "kinetic_energy": "H 100%", "motion": "bends NH₄ groups"}, {"frequency_cm-1": 1752, "symmetry": "Ag", "relative_intensity": null, "raman_active": true, "kinetic_energy": "H 100%", "motion": "bends NH₄ groups"}, {"frequency_cm-1": 1757, "symmetry": "Bu (⊥ b)", "relative_intensity": 0, "raman_active": false, "kinetic_energy": "H 100%", "motion": "bends NH₄ groups"}, {"frequency_cm-1": 1757, "symmetry": "Au (∥ b)", "relative_intensity": 0, "raman_active": false, "kinetic_energy": "H 100%", "motion": "bends NH₄ groups"}, {"frequency_cm-1": 1758, "symmetry": "Bg", "relative_intensity": null, "raman_active": true, "kinetic_energy": "H 100%", "motion": "bends NH₄ groups"}, {"frequency_cm-1": 3156, "symmetry": "Ag", "relative_intensity": null, "raman_active": true, "kinetic_energy": "H 94%", "motion": "stretches N–H"}, {"frequency_cm-1": 3156, "symmetry": "Bg", "relative_intensity": null, "raman_active": true, "kinetic_energy": "H 94%", "motion": "stretches N–H"}, {"frequency_cm-1": 3183, "symmetry": "Bu (⊥ b)", "relative_intensity": 92, "raman_active": false, "kinetic_energy": "H 94%", "motion": "stretches N–H"}, {"frequency_cm-1": 3221, "symmetry": "Au (∥ b)", "relative_intensity": 5, "raman_active": false, "kinetic_energy": "H 97%", "motion": "stretches N–H"}, {"frequency_cm-1": 3241, "symmetry": "Ag", "relative_intensity": null, "raman_active": true, "kinetic_energy": "H 92%", "motion": "stretches N–H antisymmetrically"}, {"frequency_cm-1": 3241, "symmetry": "Bg", "relative_intensity": null, "raman_active": true, "kinetic_energy": "H 92%", "motion": "stretches N–H antisymmetrically"}, {"frequency_cm-1": 3242, "symmetry": "Bu (⊥ b)", "relative_intensity": 10, "raman_active": false, "kinetic_energy": "H 91%", "motion": "stretches N–H antisymmetrically"}, {"frequency_cm-1": 3244, "symmetry": "Au (∥ b)", "relative_intensity": 100, "raman_active": false, "kinetic_energy": "H 91%", "motion": "stretches N–H antisymmetrically"}, {"frequency_cm-1": 3271, "symmetry": "Ag", "relative_intensity": null, "raman_active": true, "kinetic_energy": "H 94%", "motion": "stretches N–H"}, {"frequency_cm-1": 3274, "symmetry": "Bg", "relative_intensity": null, "raman_active": true, "kinetic_energy": "H 95%", "motion": "stretches N–H"}, {"frequency_cm-1": 3277, "symmetry": "Bu (⊥ b)", "relative_intensity": 52, "raman_active": false, "kinetic_energy": "H 95%", "motion": "stretches N–H"}, {"frequency_cm-1": 3285, "symmetry": "Au (∥ b)", "relative_intensity": 11, "raman_active": false, "kinetic_energy": "H 93%", "motion": "stretches N–H antisymmetrically"}, {"frequency_cm-1": 3501, "symmetry": "Ag", "relative_intensity": null, "raman_active": true, "kinetic_energy": "H 93%", "motion": "stretches N–H antisymmetrically"}, {"frequency_cm-1": 3501, "symmetry": "Bu (⊥ b)", "relative_intensity": 36, "raman_active": false, "kinetic_energy": "H 93%", "motion": "stretches N–H antisymmetrically"}, {"frequency_cm-1": 3502, "symmetry": "Au (∥ b)", "relative_intensity": 0, "raman_active": false, "kinetic_energy": "H 93%", "motion": "stretches N–H antisymmetrically"}, {"frequency_cm-1": 3504, "symmetry": "Bg", "relative_intensity": null, "raman_active": true, "kinetic_energy": "H 93%", "motion": "stretches N–H antisymmetrically"}]}, "structure": {"cell": {"a": 5.699, "b": 4.561, "c": 13.392, "beta": 114.58}, "sites": [["N", "4e", 0.1692, 0.2243, 0.3993], ["H", "4e", 0.0571, 0.0397, 0.3885], ["H", "4e", 0.0606, 0.0874, 0.8867], ["H", "4e", 0.2574, 0.2183, 0.347], ["H", "4e", 0.3141, 0.2279, 0.4782], ["Be", "4e", 0.4162, 0.1569, 0.1787], ["F", "4e", 0.1277, 0.2213, 0.1298], ["F", "4e", 0.4507, 0.738, 0.3934], ["F", "4e", 0.4539, 0.6848, 0.7056]], "relaxed_in": "r²SCAN+rVV10", "starting_structure": "a measured one from the Crystallography Open Database"}, "ground_state": {"method": "r²SCAN+rVV10", "program": "dft", "energy_above_hull_meV_per_atom": 0, "magnetic_order": "none"}, "notes_on_the_results": {"notes": ["The second strongest line, at 3183 cm⁻¹, is 92% as strong as the strongest, so a small error could make them change places.", "The Born charges, as means over directions and each element's atoms, are −0.60 for N, 0.47 for H, 1.78 for Be and −1.02 for F. A line's dipole needn't follow from the mean Born charges, since their principal values run from 0.24 to 1.05 for H and from −1.42 to −0.72 for F.", "The lowest vibration at Γ, at 10i cm⁻¹, is too near zero to tell whether the crystal would distort.", "The remaining notes are on the crystal's structure and ground state.", "Its volume ends 7% smaller than in the measured structure from which it began. The calculation leaves out thermal and zero-point expansion.", "The crystal's relaxation began in space group Pc with 36 atoms in the primitive cell, and ended within 0.03 Å of the higher symmetry of space group P2_1/c."]}, "run_times": {"this_property": ["r²SCAN+rVV10 finite-difference Γ-point phonons with their ground state (36 atoms, 32 k-points): 3.8 min on 16 vCPUs (AMD EPYC).", "r²SCAN DFPT permittivity and Born charges with their ground state (36 atoms, 32 k-points, further k-points of its own for the field's response): 16 s on 16 vCPUs (AMD EPYC).", "Together these used 66 vCPU-minutes."]}}